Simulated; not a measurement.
{"formula": "SrCu2Ga", "space_group": "R-3m", "property": "relaxed structure and formation energy", "method": {"name": "r²SCAN", "program": "dft", "known_error": "On alloys and other crystals with few anions or none in our tests, it missed measured formation enthalpies by 0.05 eV per atom and volumes by 1.5% on average."}, "notes": ["A learned potential took the relaxation's first steps, and DFT finished it. No distortion of lower symmetry was looked for, except any that an order of spins or orbitals brings, so the crystal may be unstable against one.", "The hull is built from a list of measured and predicted phases of these elements, in the same method. Most of those were relaxed by a learned potential and then loosely by DFT, which in a few left the potential's cell as it was.", "In our tests the cohesive energies of 22 transition metals missed by 0.4 eV per atom on average, and a compound carries its elements' errors in proportion.", "The states at the Fermi level are averaged over about 0.1 eV.", "Our list of phases has no other structure of this formula, so none was compared."], "values": {"formation_energy_eV_per_atom": -0.279, "energy_above_hull_meV_per_atom": 0, "cohesive_energy_eV_per_atom": 3.38, "band_gap_eV": 0.0, "states_at_fermi_level_per_eV_per_atom": 0.45, "unenhanced_sommerfeld_coefficient_mJ_per_K2_per_mol_of_atoms": 1.07, "density_g_per_cm3": 5.7, "volume_Å3_per_atom": 20.73, "magnetic_order": "none", "dimensions_of_bonding": 3, "is_polar": false, "nearest_neighbours_Å": {"Cu–Ga": 2.47, "Sr–Cu": 3.01}, "neighbours": {"Sr": "8 Cu (2 at 3.01 and 6 at 3.37 Å, the nearest two 180° apart) and 6 Ga at 3.62 Å", "Cu": "3 Ga at 2.47 Å, 3 Cu at 2.54 Å and 4 Sr (1 at 3.01 and 3 at 3.37 Å)", "Ga": "6 Cu at 2.47 Å and 6 Sr at 3.62 Å [distorted icosahedron]"}, "lowest_mixture_of_other_formulas": [{"formula": "SrCu13", "space_group": "Fm-3c", "share_of_atoms": 0.538, "formation_energy_eV_per_atom": -0.031, "structure_is_by_analogy": true}, {"formula": "Sr8Ga7", "space_group": "P2_13", "share_of_atoms": 0.288, "formation_energy_eV_per_atom": -0.481, "structure_is_from": "the Materials Project"}, {"formula": "SrGa2", "space_group": "P6/mmm", "share_of_atoms": 0.173, "formation_energy_eV_per_atom": -0.602, "structure_is_from": "the Materials Project"}], "energy_above_that_mixture_meV_per_atom": -19}, "measured": ["Measured at an unlisted temperature: a = 4.271 Å and c = 15.925 Å (Fornasini and Merlo, Journal of the Less-Common Metals 142, 289, 1988; COD 1524375). The relaxed volume is 1.1% smaller. In the measured cell, the relaxed fractional coordinates put every atom within 0.01 Å of its measured place.", "Measured: volume 20.96 Å³/atom (diffraction)."], "structure": {"cell": {"a": 4.239, "c": 15.982}, "sites": [["Sr", "3a", 0, 0, 0], ["Cu", "6c", 0, 0, 0.1882], ["Ga", "3b", 0, 0, 0.5]], "relaxed_in": "r²SCAN", "before_relaxation": {"source": "a measured one from the Crystallography Open Database", "space_group": "R-3m", "cell": {"a": 4.271, "c": 15.925}, "sites": [["Sr", "3a", 0, 0, 0], ["Cu", "6c", 0, 0, 0.1888], ["Ga", "3b", 0, 0, 0.5]]}}, "notes_on_the_results": {"notes": ["The formation energy is relative to fcc Sr (ferromagnetic in r²SCAN, unlike the real metal; the moments lower it by about 8 meV per atom), fcc Cu and α-Ga.", "The relaxed crystal is itself among the listed phases, one from the Materials Project, and the Materials Project or the COD lists a sample in its space group.", "No lower state came from starting with parallel spins."]}, "run_times": {"relaxation_and_ground_state": ["r²SCAN single point, 4 runs (4 atoms): from 2 s (500 k-points, light settings) to 22 s (500 k-points, spin-polarised, light settings) on 4 vCPUs (AMD EPYC), summing to 44 s.", "r²SCAN relaxation (4 atoms, 500 k-points, 4 steps): 9 s on 4 vCPUs (AMD EPYC).", "r²SCAN relaxation (4 atoms, 2,560 k-points, 4 steps): 15 s on 16 vCPUs (AMD EPYC).", "r²SCAN single point with band energies (4 atoms, 675 k-points, bands at 264 k-points): 17 s on 4 vCPUs (Intel Xeon).", "Together these used 8.7 vCPU-minutes."]}}